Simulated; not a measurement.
{"formula": "NaAg2GeF8", "space_group": "P2/m", "property": "electric field gradients and quadrupole couplings", "method": {"name": "r²SCAN+rVV10", "program": "dft", "known_error": "In our tests on 74 crystals, none a known magnet or with a U, 83 quadrupole couplings lay typically 10% from the measured ones, but small ones can be far off, and in four salts with nearly degenerate d orbitals Fe's Mössbauer splittings were mostly 1.6 to 3 times too large."}, "notes": ["The gradients are for atoms at rest. Vzz is the tensor's principal value of largest size. A coupling is the size of eQVzz/h, for the isotope's tabulated quadrupole moment Q (Stone, IAEA, INDC(NDS)-0833, 2021). A site's number counts its element's sites in the structure's order.", "The gradients are those of the magnetic state, whose order, uneven filling of the orbitals or slight distortion can give a site a gradient or an asymmetry that the structure's symmetry forbids. Where it makes a site's atoms differ, the largest is given. An NQR line leaves out the hyperfine field of that order, which would split it.", "The remaining notes are on the crystal's structure and ground state.", "Without a U, the gap in r²SCAN+rVV10 of a compound with moments on an open d shell can be several times too narrow.", "r²SCAN+rVV10 can choose the wrong magnetic order, or give one to a crystal that really has none."], "caution": "The crystal's structure or ground state is in some doubt; see the notes after the results.", "structure": {"cell": {"a": 4.849, "b": 6.799, "c": 5.084, "beta": 95.42}, "sites": [["Na", "1a", 0, 0, 0], ["Ag", "2l", 0.5, 0.2546, 0.5], ["Ge", "1b", 0, 0.5, 0], ["F", "2m", 0.3741, 0, 0.2651], ["F", "2n", 0.3278, 0.5, 0.214], ["F", "4o", 0.1251, 0.3097, 0.7986]], "relaxed_in": "r²SCAN+rVV10", "starting_structure": "a calculated one from the Alexandria database"}, "values": {"sites": {"Na": {"Vzz_1e21_V_per_m2": -2.21, "asymmetry": 0.54, "Vzz_axis": "towards a neighbouring F", "isotope": "23Na", "quadrupole_coupling_size_MHz": 5.57, "highest_NQR_line_MHz": 2.92}, "Ag": {"Vzz_1e21_V_per_m2": -7.79, "asymmetry": 0.78}, "Ge": {"Vzz_1e21_V_per_m2": 5.21, "asymmetry": 0.3, "isotope": "73Ge", "quadrupole_coupling_size_MHz": 24.7, "highest_NQR_line_MHz": 4.08}, "F1": {"Vzz_1e21_V_per_m2": 13.4, "asymmetry": 0.22}, "F2": {"Vzz_1e21_V_per_m2": 12.8, "asymmetry": 0.48}, "F3": {"Vzz_1e21_V_per_m2": 14.2, "asymmetry": 0.12}}}, "ground_state": {"method": "r²SCAN+rVV10", "program": "dft", "energy_above_hull_meV_per_atom": 57, "magnetic_order": "antiferromagnetic", "kind_of_order_is_decided_in_this_method": false}, "notes_on_the_results": {"notes": ["The remaining notes are on the crystal's structure and ground state.", "The crystal's relaxation moved far from the starting structure.", "The magnetic order is undecided, since the lowest states are too close to rank with confidence.", "The gap depends on the order: in r²SCAN+rVV10 and on the same k-points, another state, with a net moment of 1.0 μB per formula unit, has a gap that is 0.20 eV narrower."]}, "run_times": {"this_property": ["r²SCAN+rVV10 single point with electric field gradients (24 atoms, 128 k-points, spin-polarised): 39 s on 16 vCPUs (Intel Xeon)."]}}